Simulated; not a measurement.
{"formula": "Mg3(BO3)(OH)3", "space_group": "P6_3/m", "property": "refractive index and optical absorption", "method": {"name": "r²SCAN by independent particles, moved to HSE06's gap, without excitons, local fields, phonons or spin–orbit coupling", "program": "dft", "known_error": "In our tests on 54 crystals with direct gaps over 1.2 eV, it missed the refractive index measured below the gap by 3% on average, while Abbe numbers were about a quarter too high, and absorption near the edge was often only half the measured."}, "notes": ["The remaining notes are on the crystal's structure and ground state.", "The gap in r²SCAN is typically 20 to 30% too narrow, by our tests."], "values": {"refractive_index_at_long_wavelengths": 1.59, "electronic_permittivity": 2.52, "refractive_index_at_589_nm": 1.6, "refractive_index_at_589_nm_by_polarisation": {"across c": 1.61, "along c": 1.58}, "birefringence_at_long_wavelengths": 0.036, "birefringence_at_589_nm": 0.036, "abbe_number": 70, "onset_of_direct_absorption_at_1_per_μm_eV": 5.66, "onset_above_band_gap_eV": 0.35, "onset_of_direct_absorption_at_10_per_μm_eV": 5.93, "direct_absorption_at_589_nm_per_μm": 0, "efficiency_of_an_ideal_solar_cell_0.5_μm_thick_by_direct_absorption_percent": 0.0}, "structure": {"cell": {"a": 9.013, "c": 3.15}, "sites": [["Mg", "6h", 0.3767, 0.0336, 0.25], ["H", "6h", 0.1712, 0.1667, 0.25], ["B", "2c", "1/3", "2/3", 0.25], ["O", "6h", 0.1572, 0.6013, 0.25], ["O", "6h", 0.292, 0.2064, 0.25]], "relaxed_in": "r²SCAN", "starting_structure": "a calculated one from the Materials Project"}, "ground_state": {"method": "r²SCAN", "program": "dft", "energy_above_hull_meV_per_atom": 11, "magnetic_order": "none"}, "notes_on_the_results": {"notes": ["Every transition is moved up by 1.20 eV, which makes the least direct gap 5.31 eV, as in HSE06. That is also its band gap, to within 0.02 eV.", "The transition across r²SCAN's least direct gap, at Γ, is forbidden or nearly so: its Kane energy 2|p|²/m is under 0.01 eV. The first transition at that point whose mean Kane energy is 1 eV or more lies 0.60 eV higher.", "Direct absorption that is under 1 per μm, but can still matter in a thick piece, begins at the least direct gap of 5.31 eV.", "The polarisations' onsets lie close together: their spread, from where one reaches 1 per μm to where all do, is 0.01 eV.", "Up to 12 eV, the mean ε₂, smoothed, has peaks of 0.50 at 6.0 eV and 2.6 at 10.2 eV.", "The onsets share the error of HSE06's gap. In our tests on crystals other than halides to which it gave 4 to 6 eV, HSE06 missed 14 measured band gaps by 0.4 eV on average, nearly always too narrow, and 28 edges of absorption by as much, either way."]}, "run_times": {"this_property": ["HSE06 single point with band energies (26 atoms, 24 k-points, bands at 3 k-points): 18 s on 16 vCPUs (AMD EPYC).", "r²SCAN single point with independent-particle optics, 2 runs (26 atoms, 81 k-points): 11 s (1 k-point for the optics, 38 empty bands) and 5.4 min (58 empty bands) on 4 vCPUs (AMD EPYC).", "Together these used 27 vCPU-minutes."]}}